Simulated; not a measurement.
{"formula": "K3Cu3Nb2S8", "space_group": "C2/c", "property": "electric field gradients and quadrupole couplings", "method": {"name": "r²SCAN+rVV10", "program": "dft", "known_error": "In our tests on 74 crystals, 83 quadrupole couplings of various elements lay typically 10% from the measured ones, and within 25% four times in five, though small ones can be far off."}, "notes": ["The gradients are for atoms at rest. Vzz is the tensor's principal value of largest size. A coupling is the size of eQVzz/h, for the isotope's tabulated quadrupole moment Q (Stone, IAEA, INDC(NDS)-0833, 2021). A site's number counts its element's sites in the structure's order.", "The remaining notes are on the crystal's structure and ground state.", "r²SCAN+rVV10 puts Cu's and Ag's filled d levels too high, so such a compound's gap is typically 0.6 to 1.1 eV too narrow, and can close."], "caution": "Some of these results are doubtful; see the notes after them.", "structure": {"cell": {"a": 23.25, "b": 5.508, "c": 14.229, "beta": 121.36}, "sites": [["K", "4a", 0, 0, 0], ["K", "8f", 0.1879, 0.4734, 0.0913], ["Cu", "4e", 0, 0.73, 0.25], ["Cu", "8f", 0.1232, 0.226, 0.2817], ["Nb", "8f", 0.1276, 0.2743, 0.7818], ["S", "8f", 0.0376, 0.4872, 0.1593], ["S", "8f", 0.0915, 0.0366, 0.8751], ["S", "8f", 0.1581, 0.0195, 0.6878], ["S", "8f", 0.2134, 0.4737, 0.3944]], "relaxed_in": "r²SCAN+rVV10", "starting_structure": "a calculated one from the Materials Project"}, "values": {"sites": {"K1": {"Vzz_1e21_V_per_m2": -1.23, "asymmetry": 0.34, "isotope": "39K", "quadrupole_coupling_size_MHz": 1.8, "highest_NQR_line_MHz": 0.917}, "K2": {"Vzz_1e21_V_per_m2": 0.97, "asymmetry": 0.5, "isotope": "39K", "quadrupole_coupling_size_MHz": 1.41, "highest_NQR_line_MHz": 0.734}, "Cu1": {"Vzz_1e21_V_per_m2": 1.25, "asymmetry": 0.91, "Vzz_axis": "at 50° to its shortest bond (to S)", "isotope": "63Cu", "quadrupole_coupling_size_MHz": 6.66, "highest_NQR_line_MHz": 3.77}, "Cu2": {"Vzz_1e21_V_per_m2": -1.7, "asymmetry": 0.41, "Vzz_axis": "at 35° to its shortest bond (to S)", "isotope": "63Cu", "quadrupole_coupling_size_MHz": 9.04, "highest_NQR_line_MHz": 4.65}, "Nb": {"Vzz_1e21_V_per_m2": -4.51, "asymmetry": 0.88, "isotope": "93Nb", "quadrupole_coupling_size_MHz": 34.9, "highest_NQR_line_MHz": 5.43}, "S1": {"Vzz_1e21_V_per_m2": 4.16, "asymmetry": 0.39, "isotope": "33S", "quadrupole_coupling_size_MHz": 6.98, "highest_NQR_line_MHz": 3.58}, "S2": {"Vzz_1e21_V_per_m2": 4.4, "asymmetry": 0.35, "isotope": "33S", "quadrupole_coupling_size_MHz": 7.38, "highest_NQR_line_MHz": 3.76}, "S3": {"Vzz_1e21_V_per_m2": 4.68, "asymmetry": 0.27, "isotope": "33S", "quadrupole_coupling_size_MHz": 7.86, "highest_NQR_line_MHz": 3.98}, "S4": {"Vzz_1e21_V_per_m2": 4.95, "asymmetry": 0.07, "isotope": "33S", "quadrupole_coupling_size_MHz": 8.31, "highest_NQR_line_MHz": 4.16}}}, "ground_state": {"method": "r²SCAN+rVV10", "program": "dft", "energy_above_hull_meV_per_atom": 0, "magnetic_order": "none"}, "notes_on_the_results": {"notes": ["By Löwdin's projections, Cu1's d orbitals hold 9.71 electrons, and dxy + dx²−y² − (dxz + dyz)/2 − dz² is −0.01, with z along the axis of Vzz; Cu2's d orbitals hold 9.71 electrons, and dxy + dx²−y² − (dxz + dyz)/2 − dz² is +0.03, with z along the axis of Vzz. These counts move charge from anions to cations, so they compare only between sites with like neighbours, and to about 0.03 electron. A positive imbalance makes Vzz more positive, but uneven p orbitals, which aren't counted, often outweigh it.", "Where the asymmetry is near 1, Vzz's sign and axis say little."]}, "run_times": {"this_property": ["r²SCAN+rVV10 single point with electric field gradients (32 atoms, 60 k-points): 30 s on 16 vCPUs (AMD EPYC).", "r²SCAN+rVV10 single point (32 atoms, 60 k-points): 42 s on 16 vCPUs (AMD EPYC).", "Together these used 19 vCPU-minutes."]}}